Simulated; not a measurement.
{"formula": "Zr5Si2Te2", "space_group": "Cmce", "property": "relaxed structure and formation energy", "method": {"name": "r²SCAN", "program": "dft", "known_error": "On compounds other than oxides and halides in our tests, it missed measured formation enthalpies by 0.06 eV per atom and volumes by 1.6% on average. Its competing phases and elements may have used any of our builds. Put on one zero, their energies agreed within 0.13 meV per atom in nine of ten, but about one magnetic run in fifty ended in another state."}, "notes": ["A learned potential took the relaxation's first steps, and DFT finished it. No distortion of lower symmetry was looked for, except any that an order of spins or orbitals brings, so the crystal may be unstable against one.", "The values with spin–orbit coupling rest on a further run, with no atom moved. All the others leave it out.", "The hull is built from a list of measured and predicted phases of these elements, in the same method. Most of those were relaxed by a learned potential and then loosely by DFT, which in a few left the potential's cell as it was.", "In our tests the cohesive energies of 22 transition metals missed by 0.4 eV per atom on average, and a compound carries its elements' errors in proportion.", "The states at the Fermi level are averaged over about 0.1 eV.", "A label such as Zr1 counts that element's sites, in the structure's order.", "Our list of phases has no other structure of this formula, so none was compared."], "structure": {"cell": {"a": 14.67, "b": 7.191, "c": 7.164}, "sites": [["Zr", "4a", 0, 0, 0], ["Zr", "16g", 0.1198, 0.1689, 0.3284], ["Si", "8f", 0, 0.1236, 0.6228], ["Te", "8d", 0.2067, 0, 0]], "relaxed_in": "r²SCAN", "before_relaxation": {"source": "a calculated one from the Alexandria database", "space_group": "Cmce", "cell": {"a": 14.692, "b": 7.206, "c": 7.169}, "sites": [["Zr", "4a", 0, 0, 0], ["Zr", "16g", 0.1205, 0.1692, 0.3284], ["Si", "8f", 0, 0.1238, 0.6232], ["Te", "8d", 0.2074, 0, 0]]}}, "values": {"formation_energy_eV_per_atom": -0.979, "energy_above_hull_meV_per_atom": 0, "cohesive_energy_eV_per_atom": 5.68, "band_gap_eV": 0.0, "states_at_fermi_level_per_eV_per_atom": 0.32, "unenhanced_sommerfeld_coefficient_mJ_per_K2_per_mol_of_atoms": 0.76, "density_g_per_cm3": 6.75, "volume_Å3_per_atom": 20.99, "magnetic_order": "none", "formation_energy_with_spin_orbit_eV_per_atom": -0.976, "band_gap_with_spin_orbit_eV": 0.0, "states_at_fermi_level_with_spin_orbit_per_eV_per_atom": 0.32, "dimensions_of_bonding": 3, "is_polar": false, "nearest_neighbours_Å": {"Si–Si": 2.5, "Zr–Si": 2.74, "Zr–Te": 2.94}, "neighbours": {"Zr1": "4 Si (2 at 2.84 and 2 at 2.85 Å), 2 Te at 3.03 Å and 8 Zr (4 at 3.18 and 4 at 3.21 Å)", "Zr2": "3 Si (1 at 2.74, 1 at 2.76 and 1 at 2.77 Å), 3 Te (1 at 2.94, 1 at 2.97 and 1 at 3.08 Å) and 8 Zr at 3.18 to 3.77 Å", "Si": "1 Si at 2.50 Å and 8 Zr at 2.74 to 2.85 Å", "Te": "7 Zr at 2.94 to 3.08 Å"}, "lowest_mixture_of_other_formulas": [{"formula": "Zr3Si2", "space_group": "P4/mbm", "share_of_atoms": 0.556, "formation_energy_eV_per_atom": -0.928, "structure_is_from": "the Materials Project"}, {"formula": "ZrTe", "space_group": "P-6m2", "share_of_atoms": 0.444, "formation_energy_eV_per_atom": -1.039, "structure_is_from": "the Materials Project"}], "energy_above_that_mixture_meV_per_atom": -2}, "notes_on_the_results": {"notes": ["Through its 2 Te, Zr1 shares corners with 12 Zr (Zr–Te–Zr 64 to 146°). Through its 3 Te, Zr2 shares edges with 2 Zr, and corners with 14 Zr (Zr–Te–Zr 64 to 147°). That count leaves out Si.", "The formation energy is relative to ω-Zr (lower in r²SCAN than its usual form), diamond Si and trigonal Te.", "The relaxed crystal is itself among the listed phases, one from Alexandria.", "No lower state came from starting with parallel spins."]}, "run_times": {"relaxation_and_ground_state": ["The learned potential PET-MAD, first guess at the structure, which DFT may not use (18 atoms): 12 s on 4 vCPUs (AMD EPYC).", "r²SCAN single point, 2 runs (18 atoms): 22 s (90 k-points, light settings) and 27 s (36 k-points, spin-polarised) on 4 vCPUs (AMD EPYC).", "r²SCAN single point, 3 runs (18 atoms): from 12 s (90 k-points, spin-polarised, light settings) to 17 s (256 k-points) on 16 vCPUs (AMD EPYC), summing to 42 s.", "r²SCAN relaxation (18 atoms, 96 k-points, 5 steps): 18 s on 16 vCPUs (AMD EPYC).", "r²SCAN single point with band energies (18 atoms, 128 k-points, bands at 127 k-points): 27 s on 16 vCPUs (AMD EPYC).", "r²SCAN single point with density of states (18 atoms, 48 k-points, 384-point k-mesh for the density of states): 18 s on 16 vCPUs (AMD EPYC).", "r²SCAN+SOC single point with density of states (18 atoms, 48 k-points, 384-point k-mesh for the density of states): 51 s on 16 vCPUs (AMD EPYC).", "Together these used 46 vCPU-minutes."]}}